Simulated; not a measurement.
{"property": "adsorption energy", "adsorbate": "CF3", "adsorbate_name": "trifluoromethyl radical", "adsorbate_formula": "CF3", "surface": "bare cubic TaN(100), distorted", "series": ["Adsorption of CFx on bare cubic TaN(100), distorted, changing the number of F"], "definition": "The energy of the slab with one adsorbate, less those of the relaxed clean slab and the free adsorbate, so that a negative one means binding. It has no zero-point, thermal or spin–orbit term.", "method": "Plane-wave PAW DFT, with a dipole correction and Gaussian smearing of 0.2 eV, extrapolated to none. r²SCAN+rVV10 relaxed the slabs at a cutoff of 570 eV with a Γ-centred 3×3 mesh. rev-vdW-DF2 and vdW-DF2 each relaxed the lowest structure and its references again, with no search of its own (so a looser form may be lower in it) and with the slab scaled to its own lattice, at 510 eV (570 for vdW-DF2). The free adsorbate is in a box, at Γ with 0.01 eV of smearing. The DFT code's cutoffs are the middle of a smooth edge, and its single points have its search for lower electronic states. The slab's runs have no spin, and that with the adsorbate was tested for a magnetic state.", "slab": "The slab was cut from the bulk crystal, with 3 atomic layers. The lowest is held at the bulk's places. The best arrangements from annealing with the learned potential PET-MAD-S were at most 0.01 eV lower in DFT. Its cell has 48 Ta and 48 N, and one adsorbate on one side, which is 0.65 per nm².", "search": "The learned potential PET-MAD with D3 and another learned potential proposed poses from 208 starts and 48 further moves. DFT took a few steps in 13 trials, and went on to relax 6. The search was for the whole molecule, and didn't look for its reactions, whose products may lie much lower. Starts were put in contact, so a barrier may lie between the gas and a structure here.", "known_errors": "Against 5 measured energies of small molecules on RuO₂, IrO₂ and TiN, r²SCAN+rVV10 failed our check. It missed them by 0.47 eV on average (41% of their mean), mostly binding too strongly. The other methods' errors in the energies were 31% in rev-vdW-DF2, 17% in vdW-DF2 and 36% in RPBE. None of those adsorbates had F. Against the RPA on its own structures, on Cu, Ru, Mo and TiN, r²SCAN+rVV10 bound molecules more strongly by 0.42 eV on average (44%, in 38 cases), and atoms and radicals by 0.45 eV (12%, in 17). rev-vdW-DF2 did so by 21% and 13%. In 70 random cases, two searches that were at least as thorough as this one differed by over 0.05 eV in five (by up to 1.2 eV, or about 50%), and in a sixth only one of them found a minimum with the molecule whole. So a lower structure is missed in a few per cent or more. In 25 cases, 1.3 to 2 times the area moved the energy by 0.02 eV on average (1%), and 0.19 at most. On ten metallic faces two more held layers moved CO's and O's energies by 0.06 eV on average (2%), and by 0.13 at most. ", "notes": ["Real cubic TaN has vacancies. This perfect, thin slab distorts, which lifts one top N in four and lowers the energy by about 0.17 eV for each top Ta. That pattern is this cell's, not a measured one, and an adsorbate can change it.", "The energies here count from a higher, metastable form."], "adsorption_energy_eV": {"r²SCAN+rVV10": -2.57, "rev-vdW-DF2": null, "vdW-DF2": null}, "why_null": {"rev-vdW-DF2": "It didn't keep this form in that functional. It is split into CF2 (bonded to the surface's N) and F (bonded to the surface's Ta). Within the adsorbate 1 C–F bond opened. Within the slab 3 Ta–N bonds opened.", "vdW-DF2": "It didn't keep this form in that functional. It is split into CF (bonded to the surface's N and Ta) and 2 × F (bonded to the surface's Ta). Within the adsorbate 2 C–F bonds opened. Within the slab 3 Ta–N bonds opened."}, "lower_product_from_another_start": {"about": "So in r²SCAN+rVV10 the whole adsorbate is at best metastable. The barrier to this wasn't calculated and may be high, and other products may lie lower.", "binding": "It is split into CF2 (bonded to the surface's Ta) and F (bonded to the surface's Ta). Within the adsorbate 1 C–F bond opened.", "energy_from_the_same_zero_eV": {"r²SCAN+rVV10": -4.24, "rev-vdW-DF2": -4.01, "vdW-DF2": -4.45}}, "in_r²SCAN+rVV10": {"geometry": {"about": "A bond here is a distance within 0.4 Å of the sum of two covalent radii, or 0.3 Å with H.", "binding": "Its C is bonded to 1 N of the surface; 2 of its F are each bonded to 1 Ta of the surface. Within the slab 3 Ta–N bonds opened.", "bonds_to_the_surface": {"adsorbate C (which had bonds to 3 F) to surface N (which had bonds to 5 Ta)": {"ang": [1.3], "bond_index_ICOBI": [1.47]}, "adsorbate F (which had bonds to 1 C) to surface Ta (which had 5 N among its neighbours)": {"ang": [2.28, 2.28], "bond_index_ICOBI": [0.22, 0.21]}}, "height_of_its_lowest_F_over_the_outermost_N_ang": 1.23, "its_most_changed_bonds_free_and_adsorbed_ang": {"C–F": [[1.32, 1.508], [1.32, 1.504], [1.32, 1.321]]}, "angles_free_and_adsorbed_deg": {"at its bonded C": [[111.2, 111.2, 111.2], [96.5, 101.2, 101.3]]}, "largest_move_in_the_slab_but_for_H_ang": {"N": 1.25}, "shortest_distance_to_its_periodic_images_ang": 10.16}, "parts_of_the_energy_eV": {"straining_the_slab": 1.95, "straining_the_adsorbate": 1.54, "joining_the_two_in_those_shapes": -6.06}, "rVV10's_term_within_the_whole_eV": -0.26, "bader_charges_e": {"net_on_the_adsorbate's_atoms": 0.06, "at_its_closest_bonds_before_and_after": {"adsorbate C (which had bonds to 3 F)": [1.99, 2.0], "surface N (which had bonds to 5 Ta)": [-1.67, -1.45], "adsorbate F (which had bonds to 1 C)": [-0.66, -0.64], "surface Ta (which had 5 N among its neighbours)": [1.81, 1.65]}}, "dipole_of_the_free_adsorbate_debye": 0.27, "work_function_clean_and_covered_eV": [3.35, 3.56], "d_band_centre_of_the_clean_site_from_the_fermi_level_eV": {"Ta": 0.54}, "moments_muB": {"free_adsorbate": 1.0, "clean_slab": 0.0, "slab_with_the_adsorbate": 0.0, "of_which_on_the_adsorbate_by_hirshfeld": 0.0}, "vibrations": {"about": "Harmonic and unscaled. The slab is fixed but for atoms bonded to the adsorbate (unless 6.5 or more times as heavy as their partner), so some modes are partly the slab's. The zero-point change is with all of it fixed. The adsorbed list has only modes with over 12% of their kinetic energy on the adsorbate. Modes against the surface are rough, and those under 100 cm⁻¹ aren't listed.", "free_per_cm": [1230, 1227, 1079, 700, 505, 505], "adsorbed_per_cm": [1409, 1065, 755, 751, 596, 476, 467, 401, 359, 268, 254, 221, 138, 123], "change_of_zero_point_energy_on_adsorption_eV": 0.03}, "structure": {"about": "In Å, from the slab's nearest atom, with z along the outward normal.", "cell_ang": [[12.409, 0.0, 0.0], [0.0, 12.409, 0.0], [0.0, 0.0, 22.0]], "adsorbate": ["C -1.04 0.00 0.77", "F -0.93 0.00 2.09", "F -2.02 1.12 0.56", "F -2.03 -1.12 0.56"], "nearest_atoms_of_the_slab": ["N 0.00 0.00 0.00", "Ta -2.44 -1.63 -1.62", "Ta -2.45 1.63 -1.62", "N -0.83 -3.09 -1.21", "N -0.83 3.09 -1.21", "N -3.98 0.00 -1.45", "Ta 0.62 1.46 -1.45", "Ta 0.62 -1.46 -1.45", "N -4.02 -3.18 -1.27", "N -4.02 3.19 -1.27", "Ta -0.77 0.00 -3.44"]}}, "orbital_levels_from_the_vacuum_eV": {"about": "An empty level within 1.2 eV of the vacuum is left out.", "r²SCAN+rVV10": {"free_adsorbate": {"highest_filled": -6.77, "lowest_empty": -2.92}}}, "runs_below": "They are those on the slab with its adsorbate, and any that ran out of memory. The references' had like inputs, and are left out with their warnings. The first steps were stopped after six on purpose, which the DFT code can call a failure.", "run_times": ["run in the DFT code that needed more memory, 22 runs: 147 to 1,325 s each on 8 vCPUs (AMD EPYC, Intel Xeon).", "relaxations with a learned potential, and not DFT (100 atoms): 34 s on one shared H100.", "search for poses with the learned potential PET-MAD-S 1.6.0 and D3 (100 atoms): 681 s on 16 vCPUs (Intel Xeon).", "r²SCAN+rVV10 first steps from several poses in the DFT code, 4 runs (100 atoms): 748 to 2,006 s each on 16 vCPUs (AMD EPYC, Intel Xeon).", "r²SCAN+rVV10 relaxation, 6 runs (100 atoms): 277 to 2,415 s each on 16 vCPUs (AMD EPYC, Intel Xeon).", "r²SCAN+rVV10 forces at displaced structures, for vibrations, in the DFT code (100 atoms): 7,949 s on 16 vCPUs (Intel Xeon).", "run in the DFT code that needed more memory: 4,583 s on 16 vCPUs (Intel Xeon).", "r²SCAN+rVV10 single point (100 atoms): 5,816 s on 32 vCPUs (Intel Xeon).", "r²SCAN+rVV10 single point (100 atoms): 481 s on 16 vCPUs (AMD EPYC).", "rev-vdW-DF2 relaxation, 2 runs (100 atoms): 561 to 1,252 s each on 16 vCPUs (Intel Xeon).", "rev-vdW-DF2 single point, 2 runs (100 atoms): 209 to 218 s each on 16 vCPUs (AMD EPYC, Intel Xeon).", "vdW-DF2 relaxation, 2 runs (100 atoms): 1,297 to 3,956 s each on 16 vCPUs (Intel Xeon).", "vdW-DF2 single point, 2 runs (100 atoms): 183 to 199 s each on 16 vCPUs (AMD EPYC, Intel Xeon)."]}